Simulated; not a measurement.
{"formula": "AgPdAuF6", "space_group": "P4_2nm", "property": "orbital make-up of the electronic states", "method": {"name": "r²SCAN, with Löwdin's projections of the states", "program": "our DFT code", "known_error": "In our tests on 61 crystals, our DFT code and VASP agreed within 0.05 eV on a centre and 1 point on a share nine times in ten, but another choice of orbitals often changes a share by 10 to 60% of itself, and typically moves a centre by 0.1 eV, or by 0.3 for an early metal's d and 0.7 for a metal's p."}, "notes": ["Our DFT code projects the states on free atoms' orbitals, made orthogonal by Löwdin's method, and our own script averages over energy, so counts and shares are approximate.", "A shell's centre is the mean energy of the middle 80% of its filled states, over all its element's atoms, and its marks are the means around their 10% and 90% points. Its count includes its share of the bonds, so a formally empty shell has one too.", "What a shell has below the lowest energy that is counted, as in the 2s bands of N, O and F, is left out, so its count can be short.", "Energies are from the valence-band top, and states are counted down to −12 eV. A shell may have gaps between its marks, so its centre is a mean and needn't be a level. Weight in a distant band can pull a mark far out, and the centre too.", "The shares of the highest filled and the lowest empty state are means over any states that are degenerate with them. Those within 0.3 eV can differ, since a flatter band nearby can outweigh that state.", "The rest of the states lies in shells that aren't named, such as most elements' outer s, or in no orbital, as between the atoms. Most metals' empty p shells aren't projected on, so their neighbours' counts and shares take in part of that weight.", "These states are calculated without spin–orbit coupling, which would split Au 5d.", "The remaining notes are on the crystal's structure and ground state.", "r²SCAN puts Cu's and Ag's filled d levels too high, so such a compound's gap is typically 1 to 2 eV too narrow, and can close.", "With spin–orbit coupling a gap in r²SCAN is usually too narrow, so it needn't be nearer the real one than the gap without."], "structure": {"cell": {"a": 5.067, "c": 10.548}, "sites": [["Ag", "2a", 0, 0, 0], ["Pd", "2a", 0, 0, 0.3348], ["Au", "2a", 0, 0, 0.6713], ["F", "4c", 0.1831, 0.1831, 0.475], ["F", "4c", 0.1873, 0.1873, 0.1959], ["F", "4c", 0.2267, 0.2267, 0.8346]], "relaxed_in": "r²SCAN", "starting_structure": "a calculated one from the Alexandria database"}, "values": {"filled_shells": {"Ag 4d": {"electrons_per_atom": 9.8, "centre_eV": -1.34, "lower_mark_eV": -3.2, "upper_mark_eV": -0.6}, "Pd 4d": {"electrons_per_atom": 7.8, "centre_eV": -3.76, "lower_mark_eV": -6.9, "upper_mark_eV": -1.2}, "Au 5d": {"electrons_per_atom": 9.6, "centre_eV": -1.3, "lower_mark_eV": -4.0, "upper_mark_eV": -0.2}, "F 2p": {"electrons_per_atom": 5.6, "centre_eV": -4.54, "lower_mark_eV": -6.5, "upper_mark_eV": -2.0}}, "shares_within_0.3_eV_of_the_valence_band_top_percent": {"Au 5d": 57, "F 2p": 24, "Ag 4d": 11, "Pd 4d": 6, "the rest": 3}, "shares_within_0.3_eV_of_the_conduction_band_bottom_percent": {"Pd 4d": 50, "F 2p": 32, "Au 5d": 4, "Ag 4d": 3, "the rest": 12}, "shares_of_the_highest_filled_state_percent": {"Au 5d": 64, "F 2p": 24, "Ag 4d": 6, "Pd 4d": 3, "the rest": 3}, "shares_of_the_lowest_empty_state_percent": {"Pd 4d": 49, "F 2p": 28, "Au 5d": 6, "Ag 4d": 2, "the rest": 14}}, "ground_state": {"method": "r²SCAN", "program": "our DFT code", "energy_above_hull_meV_per_atom": 100, "magnetic_order": "none"}, "run_times": {"this_property": ["Our DFT code, r²SCAN single point with density of states (18 atoms, 108 k-points, 726-point k-mesh for the density of states): 33 s on 16 vCPUs (AMD EPYC)."]}}